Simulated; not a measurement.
{"formula": "CaLa3Au2", "space_group": "Pmc2_1", "property": "orbital make-up of the electronic states", "method": {"name": "r²SCAN, with Löwdin's projections of the states", "program": "our DFT code", "known_error": "In our tests on 61 crystals, our DFT code and VASP agreed within 0.05 eV on a centre and 1 point on a share nine times in ten, but another choice of orbitals often changes a share by 10 to 60% of itself, and typically moves a centre by 0.1 eV, or by 0.3 for an early metal's d and 0.7 for a metal's p."}, "notes": ["Our DFT code projects the states on free atoms' orbitals, made orthogonal by Löwdin's method, and our own script averages over energy, so counts and shares are approximate.", "A shell's centre is the mean energy of the middle 80% of its filled states, over all its element's atoms, and its marks are the means around their 10% and 90% points. Its count includes its share of the bonds, so a formally empty shell has one too.", "Energies are from the Fermi level, and states are counted down to −12 eV, or −17 for La 5d. A shell may have gaps between its marks, so its centre is a mean and needn't be a level. Weight in a distant band can pull a mark far out, and the centre too.", "Densities of states are of both spins, and are converged to about 5%, except beside narrow peaks and in dips. Those at the Fermi level are averaged over about 0.1 eV, so beside a steep edge they take in its tail.", "The rest of the states lies in shells that aren't named, such as most elements' outer s, or in no orbital, as between the atoms. Most metals' empty p shells aren't projected on, so their neighbours' counts and shares take in part of that weight.", "The empty d shell of Ca is projected on for the shares, and not for the counts.", "The d shells of Ca and La are wide enough to take in part of the neighbours' states, so their weight in the filled states and at the Fermi level can be too high.", "The f shell of La is empty in the free atom, so its count is mixed in from other states, and its weight in the filled states and at the Fermi level depends much on the projection.", "These states are calculated without spin–orbit coupling, which would split Au 5d."], "structure": {"cell": {"a": 5.152, "b": 9.356, "c": 7.543}, "sites": [["Ca", "2a", 0, 0.075, 0], ["La", "2a", 0, 0.3388, 0.3565], ["La", "2b", 0.5, 0.1656, 0.66], ["La", "2b", 0.5, 0.4145, 0.0126], ["Au", "2a", 0, 0.3422, 0.7626], ["Au", "2b", 0.5, 0.1508, 0.2571]], "relaxed_in": "r²SCAN", "starting_structure": "a calculated one from the Alexandria database"}, "values": {"filled_shells": {"La 5d": {"electrons_per_atom": 2.4, "centre_eV": -1.53, "lower_mark_eV": -4.8, "upper_mark_eV": -0.2}, "La 4f": {"electrons_per_atom": 0.1, "centre_eV": -1.66, "lower_mark_eV": -5.0, "upper_mark_eV": -0.1}, "Au 5d": {"electrons_per_atom": 9.5, "centre_eV": -4.91, "lower_mark_eV": -5.1, "upper_mark_eV": -4.7}}, "states_at_the_fermi_level_per_eV_per_atom": 1.07, "mean_states_per_eV_per_atom_in_ranges_from_the_fermi_level": {"−1.5 to 0 eV": 0.83, "−0.3 to 0 eV": 1.02, "0 to 0.3 eV": 0.98, "0 to 1.5 eV": 1.23}, "shares_at_the_fermi_level_percent": {"La 5d": 59, "Ca 3d": 10, "La 4f": 7, "Au 5d": 2, "the rest": 20}, "states_at_the_fermi_level_per_eV_per_atom_of_its_element": {"Ca 3d": 0.67, "La 5d": 1.27, "La 4f": 0.16, "Au 5d": 0.078}}, "ground_state": {"method": "r²SCAN", "program": "our DFT code", "energy_above_hull_meV_per_atom": 12, "magnetic_order": "none"}, "notes_on_the_results": {"notes": ["Within 1.5 eV of the Fermi level the density of states, per eV and atom and averaged over about 0.1 eV, is highest (2.45) at the upper end of that range. Within 1.5 eV of the Fermi level it is lowest (0.54) at −1.05 eV."]}, "run_times": {"this_property": ["Our DFT code, r²SCAN single point with density of states, 2 runs (12 atoms, 140 k-points, 819-point k-mesh for the density of states): 65 to 95 s each on 16 vCPUs (AMD EPYC).", "Of these, the runs added for the analysis of the shells (methods run: r²SCAN) used 25 vCPU-minutes.", "Of these, the runs added for the analysis of the Fermi level (methods run: r²SCAN) used 17 vCPU-minutes.", "A calculation may also rest on runs that weren't added for it."]}}